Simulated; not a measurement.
{"material": "a (110) superlattice of rutile TiO₂ and GeO₂, with 3 and 1 planes of cations in turn, stress-free", "wanted": "its permittivity, soft modes and gap, as a capacitor's dielectric", "series": ["a (110) superlattice of rutile TiO₂ and another oxide, with 3 and 1 planes of cations in turn, stress-free: that oxide changes", "a (110) superlattice of rutile TiO₂ and GeO₂, stress-free: the number of planes of each changes", "a (hkl) superlattice of rutile TiO₂ and GeO₂, with 3 and 1 planes of cations in turn, stress-free: the layers' plane changes"], "method": "Plane-wave PAW DFT in VASP 6.6.1 (a patched build, r10), at 0 K and without spin, in a neutral periodic cell, Ti₁₂Ge₄O₃₂. It has a cutoff of 600 eV, mostly the GW potentials, a correction for Pulay stress, and 6 k-points, moved a quarter of a step off Γ. The learned potential PET-MAD searched for distortions from 34 shaken starts, and PBEsol relaxed its lowest minimum. Each functional relaxed the atoms and the lattice itself, and went on downhill wherever a vibration at Γ was unstable, alone or with a strain, whose stiffness was taken from the learned potential. So only distortions with this cell's period were tried. Force constants are by central differences: along all 141 directions in PBEsol, and along the soft and polar ones (23 in r²SCAN+rVV10 and 25 in the LDA) in the others, with PBEsol's between the rest. Optical permittivities and Born charges are by perturbation theory, which VASP doesn't have for meta-GGAs. So each permittivity that is labelled r²SCAN+rVV10 has that functional's structure and forces, but PBEsol's optical part and Born charges on that structure. For fields of 1 MV/cm, the atoms are relaxed at fixed strain under the field's forces on their zero-field Born charges, with the symmetry that the field leaves. Gaps are on a finer mesh through Γ. A hybrid's is for the r²SCAN+rVV10 structure, as PBEsol's gap there plus the hybrid's change from it on a coarse mesh. The dielectric-dependent hybrid is PBE0 with its share of exact exchange set to 1 over PBEsol's mean optical permittivity there. In r²SCAN+rVV10 the force on an atom of Ge has a numerical ripple as it crosses the real-space grid. That was measured by sliding the whole crystal rigidly, at one k-point, and taken off the force constants, though some of it remains in the structure and in the values in a field. ", "definitions": "Permittivities are relative and at fixed strain, for one domain with classical ions at 0 K, and have no part from moving walls, hopping defects or carriers. a, b and c are the conventional axes of the ideal rutile structure, as this cell deforms them. Where it shears them, values along a, b and c are along the three perpendicular directions that lie nearest to them. A mean is a third of the trace. A numerical range is for every force constant being 0.1 eV/Å² stiffer or softer, and a permittivity is given as over a value where a direction that carries a dipole is too flat to resolve. The permittivity between two fields is the change in electric displacement over the change in field, each applied to the relaxed cell. An axis's soft mode is the lowest transverse vibration that gives at least a tenth of the ions' permittivity along it, or else the one that gives most. Where several give about a tenth, a slight change in the forces can change which that is. A negative frequency is an imaginary one. A polar distortion is one that allows a polarisation which the ions on their ideal sites wouldn't, and may be only a dopant's off-centring. Shifts are from the nearest ideal sites, less the anions' mean shift. Their polarisation has no part from the electrons, and includes that of the atoms that move around a dopant or vacancy, which isn't ferroelectricity. Space groups hold within 0.012 Å, and coordinations are Hoppe's effective ones. A cell's framework is the bonds of the cations on Ti's sites, up to 1.3 times each one's mean length. The cell counts as its phase while it keeps most of the ideal framework's bonds, gains few others, and keeps roughly its shape, so it may be tilted, distorted, or rebuilt around a dopant.", "known_errors": ["Against measurements, where the first method is judged by marks that were set beforehand. In these checks alone, a cell with any polar distortion counts as having a 1/ε of 0, since none of the measured crystals is ferroelectric.", "1/ε of rutile, anatase, SnO₂ and GeO₂ at room temperature, in r²SCAN+rVV10, PBEsol and the LDA: 7 values are off by a mean 27%, 31% and 21%, or with signs −23%, −31% and −19% (mark 20%). That misses.", "1/ε of rutile, titanates and BaZrO₃ under 50 K, in r²SCAN+rVV10, PBEsol and the LDA: 6 values are off by a mean 32%, 49% and 31%, or with signs −27%, −49% and −2.7% (mark 20%). That misses.", "1/ε between undoped oxides or their axes, in r²SCAN+rVV10, PBEsol and the LDA: 20 changes are off by 23%, 24% and 26% of their mean size (mark 50%); the sign is right in 20, 20 and 20 of 20 (mark 80%). That passes. Scored again afterwards, with each polar cell's own permittivity: 20 changes are off by 24%, 26% and 26% of their mean size; the sign is right in 20, 19 and 20 of 20.", "SrTiO₃'s permittivity between ±1 MV/cm at room temperature, from a fit that is probably extrapolated, and which of two directions in rutile a field lowers more, in r²SCAN+rVV10, PBEsol and the LDA: 1 value is off by 39%, 54% and 17%, or with signs 39%, 54% and 17% (mark 30%); the sign is right in 1, 1 and 1 of 1 (mark 100%). That misses.", "Undoped oxides' soft modes at room temperature, in r²SCAN+rVV10, PBEsol and the LDA: 11 values are off by a mean 17%, 27% and 15%, or with signs −14%, −27% and −9% (mark 15%). That misses.", "Undoped oxides' lattice constants at room temperature, in r²SCAN+rVV10, PBEsol and the LDA: 12 values are off by a mean 0.2%, 0.3% and 1.2%, or with signs −0.2%, −0.3% and −1.2% (mark 0.5%). That passes.", "Undoped oxides' optical permittivity, which for the first method is PBEsol's on its structure, in r²SCAN+rVV10, PBEsol and the LDA: 7 values are off by a mean 15%, 16% and 15%, or with signs 15%, 16% and 15% (mark 10%). That misses.", "Undoped oxides' gaps, mostly optical ones, in HSE06, the dielectric-dependent hybrid, r²SCAN+rVV10, PBEsol and the LDA: 18 values are off by a mean 8%, 6%, 29%, 42% and 40%, or with signs −2.6%, 3.0%, −29%, −42% and −40% (mark 10%); 11 changes are off by 38%, 20%, 38%, 48% and 43% of their mean size (mark 50%); the sign is right in 10, 11, 10, 9 and 10 of 11 (mark 80%). That passes.", "No superlattice has a check against measurements.", "Undoped rutile TiO₂ is much too soft here. Its permittivity in r²SCAN+rVV10 is about 270 along a and 440 along c, against a measured 90 and 167 at room temperature, and 115 and 251 at 4 K (Samara and Peercy). So it probably turns polar too readily with strain or dopants. In PBEsol even the stress-free crystal distorts, by its vibration at (½, ½, ¼), which the real one doesn't.", "A ferroelectric cell's permittivity is that of one frozen domain. So a dopant or strain that makes it more polar can lower it here, and yet raise it at room temperature, by bringing the Curie point nearer. No such permittivity has a check against measurements.", "A finer k-mesh moved a soft mode's force constant by up to 0.1 eV/Å² in rutile, anatase and SrTiO₃, which is about 3% of a permittivity of 100, and 30% of one of 1,000. Equivalent axes can differ by as much. Four cases were repeated whole on finer meshes, which moved their gaps by under 1%.", "In the first 63 repeats in Quantum ESPRESSO, with other potentials, PBEsol's 1/ε differed by a median 3%. Soft crystals differed more: KTaO₃'s permittivity was about 330 here and 2,500 there, and BaO's 109 and 75.", "The learned potential slightly favours polar forms. Of the first 135 cells that were searched again from another seed, two ended lower, by 1 and 4 meV per formula unit. "], "static_permittivity_normal_to_the_layers": {"r²SCAN+rVV10": 49.0, "PBEsol": 56.6, "LDA": 47.1}, "static_permittivity_along_a_b_c": {"r²SCAN+rVV10": [73.4, 73.4, 215], "PBEsol": [92.4, 92.4, 760], "LDA": [68.0, 68.0, 203]}, "mean_static_permittivity": {"r²SCAN+rVV10": 120, "PBEsol": 316, "LDA": 113}, "principal_static_permittivities": {"r²SCAN+rVV10": [49.0, 97.8, 215], "PBEsol": [56.6, 128, 760], "LDA": [47.1, 89.0, 203]}, "optical_permittivity_along_a_b_c": {"PBEsol on the r²SCAN+rVV10 structure": [6.51, 6.51, 7.84], "PBEsol": [6.48, 6.48, 7.84], "LDA": [6.5, 6.5, 7.82]}, "normal to the layers": {"static_permittivity's_numerical_range": {"r²SCAN+rVV10": [48.2, 49.7], "PBEsol": [55.6, 57.7], "LDA": [46.4, 47.8]}, "permittivity_between_fields_of_±1_MV_per_cm": {"r²SCAN+rVV10": 50.0, "PBEsol": 56.3, "LDA": 47.1}, "polarisation_gained_in_each_field_uC_per_cm2": {"r²SCAN+rVV10": [4.34, 4.34], "PBEsol": [4.9, 4.9], "LDA": [4.08, 4.08]}, "energy_stored_in_each_field_J_per_cm3": {"r²SCAN+rVV10": [2.18, 2.18], "PBEsol": [2.45, 2.45], "LDA": [2.04, 2.04]}}, "soft_mode_along_a_b_c_per_cm": {"r²SCAN+rVV10": [88, 88, 76], "PBEsol": [78, 78, 40], "LDA": [176, 176, 79]}, "its_share_of_the_ions'_permittivity": {"r²SCAN+rVV10": [0.11, 0.11, 0.17], "PBEsol": [0.13, 0.13, 0.76], "LDA": [0.29, 0.29, 0.25]}, "the_cell's_lowest_and_highest_optical_vibration_per_cm": {"PBEsol": [40, 806]}, "gap_eV": {"r²SCAN+rVV10": 2.04, "PBEsol": 1.62, "LDA": 1.62, "HSE06": 3.27, "dielectric-dependent hybrid": 2.99}, "dielectric-dependent_hybrid's_share_of_exact_exchange": 0.144, "space_group": {"r²SCAN+rVV10": "Pmmm", "PBEsol": "Pmmm", "LDA": "Pmmm"}, "a_b_c_A": {"r²SCAN+rVV10": [4.547, 4.547, 2.928], "PBEsol": [4.56, 4.56, 2.921], "LDA": [4.519, 4.519, 2.902]}, "angles_deg": {"r²SCAN+rVV10": [90.0, 90.0, 90.0], "PBEsol": [90.0, 90.0, 90.0], "LDA": [90.0, 90.0, 90.0]}, "volume_per_formula_unit_A3": {"r²SCAN+rVV10": 30.27, "PBEsol": 30.37, "LDA": 29.62}, "mean_polar_shift_of_Ti_along_a_b_c_A": {"r²SCAN+rVV10": [0.0, 0.0, 0.0], "PBEsol": [0.0, 0.0, 0.0], "LDA": [0.0, 0.0, 0.0]}, "what_explains_them_in_r²SCAN+rVV10": {"by_element": {"Ti": {"mean_bond_A": 1.945, "shortest_bond_A": 1.93, "coordination": 6.0, "largest_shift_A": 0.04, "mean_PBEsol_born_charge_along_a_b_c_e": [5.84, 5.84, 7.65]}, "Ge": {"mean_bond_A": 1.917, "shortest_bond_A": 1.898, "coordination": 6.0, "largest_shift_A": 0.0, "mean_PBEsol_born_charge_along_a_b_c_e": [5.02, 5.02, 4.48]}, "O": {"largest_shift_A": 0.06, "mean_PBEsol_born_charge_along_a_b_c_e": [-2.82, -2.82, -3.43]}}, "framework's_bonds": {"ideal": 96, "lost": 0, "new": 0}, "valence_edge": {"over_the_mean_potential_at_the_oxygen_cores_eV": 122.93, "elements'_shares": {"O": 0.99}}, "conduction_edge": {"over_the_mean_potential_at_the_oxygen_cores_eV": 124.96, "elements'_shares": {"Ti": 0.83, "Ge": 0.09, "O": 0.08}}}, "changes": {"from": "rutile TiO₂, stress-free", "1000 over the mean static permittivity": {"r²SCAN+rVV10": 5.2, "PBEsol": 1.1, "LDA": 4.7, "methods_agree_on_the_sign": "yes"}, "the gap, in eV": {"r²SCAN+rVV10": -0.17, "PBEsol": -0.25, "LDA": -0.22, "HSE06": -0.13, "dielectric-dependent hybrid": -0.01, "methods_agree_on_the_sign": "too close to tell"}}, "r²SCAN+rVV10_structure": {"cell_A": [[0.0, 0.0, 5.856], [4.547, -4.547, 0.0], [9.095, 9.095, 0.0]], "fractional_positions": {"Ti": "0.2500 0.5000 0.9970; 0.7500 0.5000 0.9970; 0.0000 0.0000 0.9977; 0.2500 0.0000 0.2500; 0.5000 0.0000 0.9977; 0.7500 0.0000 0.2500; 0.0000 0.5000 0.2500; 0.2500 0.5000 0.5030; 0.5000 0.5000 0.2500; 0.7500 0.5000 0.5030; 0.0000 0.0000 0.5023; 0.5000 0.0000 0.5023", "Ge": "0.2500 0.0000 0.7500; 0.7500 0.0000 0.7500; 0.0000 0.5000 0.7500; 0.5000 0.5000 0.7500", "O": "0.0000 0.5000 0.0958; 0.2500 0.1956 0.9975; 0.2500 0.8044 0.9975; 0.5000 0.5000 0.0958; 0.7500 0.1956 0.9975; 0.7500 0.8044 0.9975; 0.0000 0.0000 0.1512; 0.0000 0.0000 0.3488; 0.2500 0.3044 0.2500; 0.5000 0.0000 0.1512; 0.5000 0.0000 0.3488; 0.7500 0.3044 0.2500; 0.2500 0.6956 0.2500; 0.7500 0.6956 0.2500; 0.0000 0.5000 0.4042; 0.0000 0.5000 0.6024; 0.2500 0.1956 0.5025; 0.2500 0.8044 0.5025; 0.5000 0.5000 0.4042; 0.5000 0.5000 0.6024; 0.7500 0.1956 0.5025; 0.7500 0.8044 0.5025; 0.0000 0.0000 0.6559; 0.0000 0.0000 0.8441; 0.2500 0.3062 0.7500; 0.5000 0.0000 0.6559; 0.5000 0.0000 0.8441; 0.7500 0.3062 0.7500; 0.2500 0.6938 0.7500; 0.7500 0.6938 0.7500; 0.0000 0.5000 0.8976; 0.5000 0.5000 0.8976"}}, "run_times": ["a search with the learned potential PET-MAD, 3 runs (24 to 48 atoms): 45 to 172 s each on 16 vCPUs (AMD EPYC).", "PBEsol relaxation in VASP, 2 runs (48 atoms): 548 to 772 s each on 32 vCPUs (AMD EPYC, Intel Xeon).", "PBEsol forces on displaced atoms in VASP, 2 runs (48 atoms): 1,630 to 2,753 s each on 32 vCPUs (AMD EPYC).", "r²SCAN+rVV10 relaxation in VASP, 2 runs (48 atoms): 851 to 1,759 s each on 32 vCPUs (AMD EPYC).", "PBEsol permittivity and Born charges by perturbation theory in VASP, 2 runs (48 atoms): 2,458 to 2,524 s each on 32 vCPUs (AMD EPYC, Intel Xeon).", "r²SCAN+rVV10 forces on displaced atoms in VASP, 4 runs (48 atoms): 792 to 1,679 s each on 32 vCPUs (AMD EPYC, Intel Xeon).", "r²SCAN+rVV10 forces on a crystal that slides across the grid in VASP, 4 runs (24 to 48 atoms): 154 to 1,541 s each on 16 vCPUs (AMD EPYC, Intel Xeon).", "r²SCAN+rVV10 relaxation under constant forces in VASP (48 atoms): 1,576 s on 32 vCPUs (AMD EPYC).", "r²SCAN+rVV10 levels on a fine mesh in VASP (48 atoms): 553 s on 32 vCPUs (Intel Xeon).", "PBEsol relaxation under constant forces in VASP (48 atoms): 372 s on 32 vCPUs (AMD EPYC).", "PBEsol levels on a fine mesh in VASP, 2 runs (48 atoms): 362 to 459 s each on 32 vCPUs (AMD EPYC).", "LDA relaxation in VASP (48 atoms): 486 s on 32 vCPUs (Intel Xeon).", "LDA forces on displaced atoms in VASP, 2 runs (48 atoms): 650 to 1,856 s each on 32 vCPUs (AMD EPYC).", "LDA permittivity and Born charges by perturbation theory in VASP (48 atoms): 2,342 s on 32 vCPUs (AMD EPYC).", "LDA relaxation under constant forces in VASP (48 atoms): 327 s on 32 vCPUs (AMD EPYC).", "LDA levels on a fine mesh in VASP (48 atoms): 341 s on 32 vCPUs (AMD EPYC).", "HSE06 single point in VASP, 3 runs (24 to 48 atoms): 557 to 1,090 s each on 32 vCPUs (AMD EPYC, Intel Xeon).", "dielectric-dependent hybrid single point in VASP (48 atoms): 1,311 s on 32 vCPUs (AMD EPYC).", "PBEsol relaxation in VASP, 6 runs (24 atoms): 185 to 577 s each on 16 vCPUs (AMD EPYC, Intel Xeon).", "PBEsol forces on displaced atoms in VASP, 9 runs (24 atoms): 512 to 931 s each on 16 vCPUs (AMD EPYC, Intel Xeon).", "r²SCAN+rVV10 relaxation in VASP, 4 runs (24 atoms): 936 to 1,492 s each on 16 vCPUs (AMD EPYC, Intel Xeon).", "PBEsol permittivity and Born charges by perturbation theory in VASP, 2 runs (24 atoms): 937 to 1,226 s each on 16 vCPUs (AMD EPYC).", "r²SCAN+rVV10 forces on displaced atoms in VASP, 4 runs (24 atoms): 676 to 924 s each on 16 vCPUs (AMD EPYC, Intel Xeon).", "LDA relaxation in VASP, 2 runs (24 atoms): 311 to 877 s each on 16 vCPUs (AMD EPYC).", "LDA forces on displaced atoms in VASP, 2 runs (24 atoms): 286 to 407 s each on 16 vCPUs (AMD EPYC, Intel Xeon).", "PBEsol levels on a fine mesh in VASP, 2 runs (24 atoms): 126 to 295 s each on 16 vCPUs (AMD EPYC, Intel Xeon)."]}